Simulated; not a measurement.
{"formula": "SmPd2Al3", "space_group": "P6/mmm", "property": "relaxed structure and ground state", "method": {"name": "revPBE", "program": "our DFT code", "in_general": "The crystal is relaxed with density functional theory in our DFT code, a plane-wave PAW code, using revPBE, a GGA functional, with spin. DFT starts from a learned potential's guess (PET-MAD or PET-OMat) where that lies near the starting structure, and from the starting structure too where the guess goes far. A few collinear magnetic orders are tried wherever a moment survives, and the relaxation keeps the starting symmetry unless such an order lowers it. All this is at 0 K, for perfectly ordered crystals, without zero-point energy, spin–orbit coupling, a Hubbard U or long-range dispersion forces.", "caveats": ["Holding 4f in the core can leave false steps in formation energy against La and Lu, which keep it in the valence. We haven't measured them in revPBE. A frozen 4f shell overstates the lanthanides' contraction. In our r²SCAN tests against measured cells, insulators' volumes were typically 2% too large with Pr or Nd and 1 to 2% too small with Dy to Tm, against 0.5% too large with Y, La or Lu.", "Our PAW files hold the 4f electrons of Sm in the core, as those of a trivalent ion, so its 4f moments and levels are left out unless a method treats that shell by name."]}, "notes": ["Sm is calculated as trivalent, with its 4f electrons held in the core, so their moment and levels are left out. Its PAW file is pslibrary's, regenerated by Quantum ESPRESSO 7.5's atomic code with an added f projector that was set by agreement with VASP.", "Holding 4f in the core can leave false steps in formation energy against La and Lu, which keep it in the valence. We haven't measured them in revPBE. A frozen 4f shell overstates the lanthanides' contraction. In our r²SCAN tests against measured cells, insulators' volumes were typically 2% too large with Pr or Nd and 1 to 2% too small with Dy to Tm, against 0.5% too large with Y, La or Lu."], "structure": {"cell": {"a": 5.478, "c": 4.254}, "sites": [["Sm", "1a", 0, 0, 0], ["Pd", "2c", "1/3", "2/3", 0], ["Al", "3g", 0.5, 0, 0.5]], "relaxed_in": "revPBE", "starting_structure": "a measured one from the Crystallography Open Database", "before_relaxation": {"space_group": "P6/mmm", "cell": {"a": 5.413, "c": 4.2}, "sites": [["Sm", "1a", 0, 0, 0], ["Pd", "2c", "1/3", "2/3", 0], ["Al", "3g", 0.5, 0, 0.5]]}}, "values": {"volume_Å3_per_atom": 18.43, "density_g_per_cm3": 6.67, "formation_energy_eV_per_atom": -0.841, "band_gap_eV": 0.0, "magnetic_order_without_4f_moments": "none"}, "measured": ["Measured at an unlisted temperature: a = 5.413 Å and c = 4.200 Å (Physik (Berlin) 186, 661, 1993; COD 1522065). The relaxed volume is 3.7% larger."], "notes_on_the_results": {"notes": ["Relaxed SmPd₂Al₃: space group P6/mmm, 6 atoms in the primitive cell, 18.43 Å³ per atom, 6.67 g/cm³", "Neighbours: Sm has 6 Pd at 3.16 Å and 12 Al at 3.47 Å. Pd has 6 Al at 2.65 Å, 3 Sm at 3.16 Å and 3 Pd at 3.16 Å. Al has 4 Pd at 2.65 Å, 4 Al at 2.74 Å and 4 Sm at 3.47 Å [icosahedron].", "Formation energy: −0.841 eV per atom, from rhombohedral Sm (space group R-3m), fcc Pd (space group Fm-3m, ferromagnetic in revPBE, unlike the real metal) and fcc Al (space group Fm-3m).", "Magnetism: no moments. No lower state came from starting with parallel spins. Sm's 4f moment is left out, since its 4f electrons are held in the core.", "Band gap (revPBE): none, so it is a metal. The density of states at the Fermi level, averaged over about 0.1 eV, is 0.44 per eV per atom."]}, "run_times": {"this_calculation": ["The learned potential PET-OMat, first guess at the structure, which DFT may not use (6 atoms): 8 s on 4 vCPUs (AMD EPYC).", "Our DFT code, revPBE single point, 5 runs (6 atoms): from 3 s (392 k-points, light settings) to 8 s (392 k-points, spin-polarised, light settings) on 4 vCPUs (AMD EPYC), summing to 25 s.", "Our DFT code, revPBE relaxation, 2 runs (6 atoms): 13 s (441 k-points, 5 steps) and 18 s (972 k-points, 4 steps) on 4 vCPUs (AMD EPYC).", "Our DFT code, revPBE single point with band energies (6 atoms, 441 k-points, bands at 171 k-points): 7 s on 4 vCPUs (AMD EPYC).", "Together these used 4.7 vCPU-minutes."]}}